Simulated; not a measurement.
{"formula": "Li2PbMg3O6", "space_group": "C2/m", "property": "band gap", "method": {"name": "HSE06, without phonons or spin–orbit coupling, but for the values that name the coupling", "program": "dft", "known_error": "In our tests on 150 semiconductors to which it gave 1 to 4 eV, HSE06 missed the measured gap by 0.3 eV on average, and was up to about 1 eV too narrow in ionic ones."}, "notes": ["The change that spin–orbit coupling makes to the gap is from HSE06 made self-consistent with it.", "Coordinates of k are in the reciprocal axes of the conventional cell."], "values": {"band_gap_eV": 3.54, "gap_type": "indirect", "valence_top_at": "zone-boundary point k = (0, 0, 0.5)", "conduction_bottom_at": "Γ", "least_direct_gap_eV": 3.76, "least_direct_gap_at": "Γ", "band_gap_with_spin_orbit_eV": 3.56, "least_direct_gap_with_spin_orbit_eV": 3.76}, "structure": {"cell": {"a": 5.248, "b": 9.088, "c": 5.288, "beta": 109.15}, "sites": [["Li", "4g", 0, 0.3354, 0], ["Pb", "2a", 0, 0, 0], ["Mg", "2d", 0, 0.5, 0.5], ["Mg", "4h", 0, 0.172, 0.5], ["O", "4i", 0.2401, 0, 0.7382], ["O", "8j", 0.2465, 0.3359, 0.7329]], "relaxed_in": "r²SCAN", "starting_structure": "a calculated one from the Alexandria database"}, "ground_state": {"method": "r²SCAN", "program": "dft", "energy_above_hull_meV_per_atom": 8, "band_gap_eV": 2.62, "band_gap_with_spin_orbit_eV": 2.64, "magnetic_order": "none"}, "run_times": {"this_property": ["HSE06 single point with band energies, 2 runs (12 atoms): 10 s (36 k-points, bands at 1 k-point) and 18 s (84 k-points, bands at 6 k-points) on 16 vCPUs (Intel Xeon).", "HSE06+SOC single point with band energies (12 atoms, 36 k-points, bands at 1 k-point): 27 s on 16 vCPUs (Intel Xeon Platinum 8488C).", "Together these used 15 vCPU-minutes."]}}